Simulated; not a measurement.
{"formula": "BiPO4", "space_group": "P2_1/c", "property": "point defect", "of": {"defect": "F on O's site", "site": ["O", "4e", 0.4072, 0.2042, 0.1155]}, "method": {"name": "r²SCAN supercell at one k-point, searched from several starting structures in PBEsol, corrected for its size, and set against HSE06's band edges", "program": "VASP 6.6.1, with our DFT code for the band edges and the permittivity, and pydefect 0.10.1 for the correction"}, "notes": ["Only the nearest neighbours are listed, so longer bonds may be left out. In such a compound of Bi, HSE06's gap may be too wide as well as too narrow, and the levels' depths err with it. The edges' error also passes into the formation energies of charged states, and of those with a shallow or localised carrier.", "The remaining notes are on the crystal's structure and ground state.", "With spin–orbit coupling a gap in r²SCAN is usually too narrow, so it needn't be nearer the real one than the gap without."], "caution": "Some of these results are doubtful; see the notes after them.", "structure": {"cell": {"a": 6.486, "b": 6.966, "c": 8.172, "beta": 126.43}, "sites": [["Bi", "4e", 0.1979, 0.1429, 0.2858], ["P", "4e", 0.315, 0.6623, 0.2018], ["O", "4e", 0.1418, 0.6577, 0.6233], ["O", "4e", 0.1814, 0.5067, 0.2393], ["O", "4e", 0.3542, 0.6014, 0.0376], ["O", "4e", 0.4072, 0.2042, 0.1155]], "relaxed_in": "r²SCAN", "starting_structure": "a calculated one from the Materials Project"}, "values": {"host_band_gap_eV": 5.33, "stable_charges": [1, -1], "further_charges_may_be_stable": true, "transition_levels": [{"charges": "+1/-1", "above_valence_band_eV": 4.28, "below_conduction_band_eV": 1.05}], "formation_energy_with_fermi_level_at_valence_band_top_eV": {"+1": -2.91, "-1": 5.65}, "formation_energy_with_fermi_level_in_mid_gap_eV": -0.25, "growth_for_these_energies": {"favours_the_defect": "most", "chemical_potentials_from_elements_at_0_K_eV": {"F": -3.48, "O": -3.07}, "in_equilibrium_with": ["elemental Bi", "solid Bi₂P₄O₁₃ from the Materials Project", "solid BiF₃ from the Materials Project"]}}, "ground_state": {"method": "r²SCAN", "program": "our DFT code", "energy_above_hull_meV_per_atom": 0, "magnetic_order": "none"}, "notes_on_the_results": {"notes": ["Charges from +1 to −1 were calculated, in a supercell of 72 atoms whose images lie 9.5 Å apart. There, at one mean-value k-point, away from Γ, VASP relaxed twelve defect structures with PBEsol, and then, with r²SCAN, the best at each charge that the defect held. A relaxation stops, often at its first step in the second functional, once it is predicted to gain under 4 meV more in the first or 8 meV in the second, and that gain is counted. One that runs out of steps may have up to 50 meV left. The size correction (after Kumagai and Oba) uses a static permittivity of 21 to 72 by axis. Of three sites it is on the one that is lowest at a charge of +1, by 0.11 and 0.23 eV in PBEsol. Its other charges were started only there, and on another site its levels may differ. Of the four sites that O has, only three were calculated.", "Aligned by the mean electrostatic potential, HSE06's valence-band top lies 0.70 eV below r²SCAN's, and its conduction-band bottom 0.23 eV above r²SCAN's, whose gap is 4.40 eV with the supercell's settings. These values leave out spin–orbit coupling, which narrows the ground state's gap by 0.70 eV. Unless it is said below, a deep level stays put while those edges move, so its depth changes by that edge's shift.", "The level (+1/−1) takes more than one electron at once, but there the charge 0 lies 0.08 eV higher with its electron self-trapped (and its self-interaction taken out), so near that a negative U isn't shown.", "At a charge of +1, it has 1 P at 1.60 Å, where O had 1 P at 1.54 Å. At a charge of −1, it has 2 Bi at 2.24 Å and 4 O at 2.55 to 2.71 Å, where O had 1 P at 1.54 Å, 3 O at 2.39 to 2.90 Å and 1 Bi at 2.43 Å (of which 1 P is now 2.86 Å away), and lies 0.6 Å off the site, and one P atom has moved 0.9 Å away from the defect's site.", "The following capture's numbers are only for information, and aren't settled, since one of its two states is never stable. At a charge of 0 the defect can capture a hole from the valence-band top, which frees 4.37 eV. The atoms then move, by 5.5 amu^½ Å in mass-weighted distance, and give 1.52 eV to phonons, so the emission peaks at 2.84 eV. Of that relaxation, 0.44 eV is the correction for the cell's size, mostly for the ions' polarisation beyond it. The motion and its forces are only those within the cell. By the forces that set off that motion, the phonons' mean energy is 49 meV, and so the Huang–Rhys factor is 31. That makes the band 0.65 eV wide at half its height in the cold, and 0.75 eV at 300 K. The two states' parabolas cross 1.3 eV up, which is the classical barrier to capture without light. Any error in HSE06's gap passes into these energies. This capture is at the level (+1/0), 4.37 eV above the valence-band top and 0.96 eV below the conduction-band bottom. That isn't among the levels above, since the state at a charge of 0 misses being stable by 0.08 eV where it comes nearest. In that state the electron traps itself. 74% of its orbital is on one Bi. The Bi's 6 bonds to O, of 2.29 to 2.59 Å, change by between −0.12 and +0.40 Å. The Bi moves 0.22 Å relative to those neighbours.", "With the Fermi level at the valence-band top, the formation energy is 1.46 eV at a charge of 0. By these runs that charge is never stable.", "F₂ and O₂ are taken as no richer than at 1000 K and 1 bar, and all else is at 0 K. With the Fermi level less than 2.91 eV above the valence-band top its energy is below zero, so it would form until it had pushed the Fermi level back.", "The remaining notes are on the crystal's structure and ground state.", "Without spin–orbit coupling, a wide gap in r²SCAN of an oxide of Bi is typically within about 10% of the measured edge of absorption."], "on_the_method": {"known_error": "Twenty donors' levels were 0.15 eV from measured ones on average, but the seven deeper than 0.1 eV were 0.4 off and the worst 1.4; formation energies were 0.5 eV off for Schottky and Frenkel pairs, nearly all in halides, and a like calculation of neutral oxygen vacancies was 0.8 eV off."}}, "run_times": {"this_property": ["Our DFT code, r²SCAN single point (24 atoms, 36 k-points): 11 s on 4 vCPUs (AMD EPYC).", "Our DFT code, HSE06 single point with band energies (24 atoms, 3×3×3 k-mesh, bands at 4 k-points): 81 s on 16 vCPUs (Intel Xeon).", "Our DFT code, r²SCAN single point with band energies (24 atoms, 72 k-points, bands at 4 k-points): 9 s on 16 vCPUs (Intel Xeon).", "Our DFT code, r²SCAN DFPT Γ-point phonons, permittivity and Born charges with their ground state (24 atoms, 36 k-points, further k-points of its own for the field's response): 58 s on 16 vCPUs (AMD EPYC).", "pydefect, finite-size charge corrections, 15 runs: 2 to 5 s each on 4 vCPUs, summing to 43 s.", "Its runs, timed or not, include those on the perfect crystal, and any on an element, but not those behind its hull of competing phases."]}}